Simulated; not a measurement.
{"formula": "Tl5Te2At", "space_group": "I4/mcm", "property": "relaxed structure and formation energy", "method": {"name": "r²SCAN+rVV10", "program": "our DFT code", "known_error": "On compounds with a large volume per atom in our tests, it missed measured formation enthalpies by 0.06 eV per atom and volumes by 1.7% on average."}, "notes": ["A learned potential took the relaxation's first steps, and DFT finished it. No distortion of lower symmetry was looked for, except any that an order of spins or orbitals brings, so the crystal may be unstable against one.", "The values with spin–orbit coupling rest on a further run, with no atom moved. All the others leave it out. In our tests on six compounds, our DFT code and VASP differed by 0.01 eV per atom on average in the coupling's effect on the formation energy.", "The hull is built from a list of measured and predicted phases of these elements, in the same method. Most of those were relaxed by a learned potential and then loosely by DFT, which in a few left the potential's cell as it was.", "A label such as Tl1 counts that element's sites, in the structure's order.", "Our list of phases has no other structure of this formula, so none was compared.", "Nearly all the compounds of At from which the hull is built are copies of like elements' compounds, so a missing competing phase is likelier than usual.", "Spin–orbit coupling, left out unless a result names it, is strong in At. In our r²SCAN tests it raised four astatides' formation energies by 0.2 eV per At atom, lowered KAtF₄'s by as much, and narrowed the astatides' gaps by up to 0.9 eV.", "Astatine has no stable isotope, so this crystal is radioactive.", "Its two gaps alone don't show whether spin–orbit coupling has inverted the bands.", "With spin–orbit coupling a gap in r²SCAN+rVV10 is usually too narrow, unless the bands are inverted, so it needn't be nearer the real one than the gap without."], "caution": "Some of these results are doubtful; see the notes after them.", "structure": {"cell": {"a": 9.056, "c": 13.612}, "sites": [["Tl", "4c", 0, 0, 0], ["Tl", "16l", 0.143, 0.643, 0.1472], ["Te", "8h", 0.3399, 0.8399, 0], ["At", "4a", 0, 0, 0.25]], "relaxed_in": "r²SCAN+rVV10", "before_relaxation": {"source": "a guess, made by putting other elements into another crystal's structure, with its cell estimated from like compounds, by learned potentials and a fit to DFT's volumes", "space_group": "I4/mcm", "cell": {"a": 9.204, "c": 13.87}, "sites": [["Tl", "4c", 0, 0, 0], ["Tl", "16l", 0.1405, 0.6405, 0.1438], ["Te", "8h", 0.3369, 0.8369, 0], ["At", "4a", 0, 0, 0.25]]}}, "values": {"formation_energy_eV_per_atom": -0.423, "energy_above_hull_meV_per_atom": 0, "band_gap_eV": 0.45, "gap_is_direct": true, "least_direct_gap_eV": 0.45, "density_g_per_cm3": 8.85, "volume_Å3_per_atom": 34.89, "magnetic_order": "none", "formation_energy_with_spin_orbit_eV_per_atom": -0.343, "band_gap_with_spin_orbit_eV": 0.22, "least_direct_gap_with_spin_orbit_eV": 0.22, "dimensions_of_bonding": 3, "is_polar": false, "nearest_neighbours_Å": {"Tl–Te": 3.22, "Tl–At": 3.4}, "neighbours": {"Tl1": "4 Te at 3.40 Å and 2 At at 3.40 Å [TlTe₄At₂ octahedron]", "Tl2": "3 Te (1 at 3.22 and 2 at 3.40 Å), 1 Tl at 3.66 Å and 2 At at 3.75 Å", "Te": "8 Tl (2 at 3.22 and 6 at 3.40 Å)", "At": "10 Tl (2 at 3.40 and 8 at 3.75 Å)"}, "lowest_mixture_of_other_formulas": [{"formula": "Tl2Te", "space_group": "C2/c", "share_of_atoms": 0.656, "formation_energy_eV_per_atom": -0.342, "structure_is_from": "the Materials Project"}, {"formula": "Tl6TeAt4", "space_group": "P4/mnc", "share_of_atoms": 0.344, "formation_energy_eV_per_atom": -0.516, "structure_is_by_analogy": true}], "energy_above_that_mixture_meV_per_atom": -21}, "notes_on_the_results": {"notes": ["With a gap as narrow as this crystal's, r²SCAN+rVV10 can put the wrong valley lowest, as it does in Ge.", "Through its 4 Te, Tl1 shares edges with 8 Tl, and corners with 12 Tl (Tl–Te–Tl 135 to 140°). Through its 3 Te, Tl2 shares a face with 1 Tl, edges with 4 Tl, and corners with 10 Tl (Tl–Te–Tl 96 to 147°). That count leaves out At.", "The formation energy is relative to hcp Tl, trigonal Te and solid At₂ (a calculated form, as the solid has never been made).", "The relaxed crystal is itself among the listed phases, one built by analogy with a form of Tl₅Te₂Br.", "No moments survive from a start with parallel spins.", "The band gap is direct, at Γ.", "In r²SCAN+rVV10, a gap as narrow as this crystal's is often half the real one, or less."]}, "run_times": {"relaxation_and_ground_state": ["The learned potential PET-MAD, first guess at the structure, which DFT may not use (16 atoms): 15 s on 4 vCPUs (AMD EPYC).", "Our DFT code, r²SCAN+rVV10 single point, 2 runs (16 atoms): 44 s (3×3×3 k-mesh) and 2.3 min (16 k-points, spin-polarised) on 4 vCPUs (Intel Xeon).", "Our DFT code, r²SCAN+rVV10 relaxation, 2 runs (16 atoms): 64 s (75 k-points, 3 steps) and 3.6 min (32 k-points, 13 steps) on 16 vCPUs (Intel Xeon).", "Our DFT code, r²SCAN+rVV10 single point with band energies (16 atoms, 75 k-points, bands at 42 k-points): 27 s on 16 vCPUs (Intel Xeon).", "Our DFT code, r²SCAN+rVV10 single point with band energies (16 atoms, 75 k-points, bands at 3 k-points): 80 s on 4 vCPUs (Intel Xeon).", "Our DFT code, r²SCAN+rVV10+SOC single point with band energies, 2 runs (16 atoms, 3×3×3 k-mesh): 54 s (bands at 7 k-points) and 7.0 min (with a search for the band edges over many further k-points) on 16 vCPUs.", "Together these used 3.8 vCPU-hours."]}}